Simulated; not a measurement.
{"formula": "Li2TiF6", "space_group": "P4_2/mnm", "property": "surface energy and band edges", "of": {"face": "(1 1 0)", "termination": "F, with 2 F at 0.61 Å beneath it as cut"}, "method": {"name": "r²SCAN on a slab, with HSE06 for the band edges that are marked so", "program": "dft", "known_error": "In our tests on ten faces, ionisation energies were on average 0.4 eV off in HSE06 and 0.8 in r²SCAN, and up to 1.1 and 1.7 too low (MgO), and seven faces' affinities 0.3 and 0.4 eV off on average, and up to 0.9 and 1.2; the surface energy is untested."}, "notes": ["The cut isn't flat, but goes round some atoms.", "The cut breaks 13.8 Li–F (2.00 Å) bonds per nm², for the two new faces together.", "The slab is bare and stoichiometric. A learned potential (PET-OMat) chose its cut and starting positions, from which r²SCAN relaxed it, with its middle held. A reconstruction may have been missed.", "The remaining notes are on the crystal's structure and ground state.", "The gap of a halide in r²SCAN is typically 25 to 35% too narrow, by our tests."], "values": {"surface_energy_J_per_m2": 0.3, "ionisation_energy_eV": 10.26, "electron_affinity_eV": 5.15, "ionisation_energy_hse06_eV": 11.44, "electron_affinity_hse06_eV": 4.65, "gap_at_face_eV": 5.11, "tensile_surface_stress_averaged_over_directions_N_per_m": 0.4, "outer_atoms_move_out_from_slab_middle_A": {"F": 0.0}}, "structure": {"cell": {"a": 4.623, "c": 8.876}, "sites": [["Li", "4e", 0, 0, 0.3384], ["Ti", "2a", 0, 0, 0], ["F", "4f", 0.2874, 0.2874, 0], ["F", "8j", 0.3056, 0.3056, 0.3452]], "relaxed_in": "r²SCAN", "starting_structure": "a measured one from the Crystallography Open Database", "slab": {"atoms": 108, "thickness_A": 19.6, "surface_cell": {"a": 6.54, "b": 8.88, "gamma": 90.0}}}, "ground_state": {"method": "r²SCAN", "program": "dft", "energy_above_hull_meV_per_atom": 0, "magnetic_order": "none"}, "run_times": {"this_property": ["The learned potential PET-OMat, first guess at the structure, which DFT may not use (18 atoms): 15 s on 4 vCPUs (AMD EPYC).", "The learned potential PET-OMat, screening and relaxations of candidate slabs, 3 runs (at most 128 atoms): from 84 s (1 face) to 11 min (13 faces) on 16 vCPUs (AMD EPYC), summing to 16 min.", "r²SCAN relaxation in a fixed cell, 6 runs (cell with vacuum): from 9 s (36 atoms, 16 k-points, 5 steps) to 31 s (90 atoms, 8 k-points, 3 steps) on 16 vCPUs (AMD EPYC), summing to 2.2 min.", "r²SCAN single point, 5 runs (cell with vacuum): from 11 s (54 atoms, 25 k-points) to 31 s (108 atoms, 12 k-points) on 16 vCPUs (AMD EPYC), summing to 1.8 min.", "r²SCAN single point, 7 runs: from 5 s (18 atoms, 75 k-points) to 33 s (72 atoms, 4 k-points, cell with vacuum) on 4 vCPUs (AMD EPYC), summing to 1.9 min.", "r²SCAN single point with band energies, 3 runs (cell with vacuum): from 40 s (54 atoms, 25 k-points, bands at 17 k-points) to 62 s (108 atoms, 12 k-points, bands at 16 k-points) on 16 vCPUs (AMD EPYC), summing to 2.5 min.", "r²SCAN single point with band energies, 2 runs (18 atoms, bands at 1 k-point): 6 s (32 k-points) and 6 s (75 k-points) on 4 vCPUs (AMD EPYC).", "HSE06 single point with band energies (18 atoms, 32 k-points, bands at 1 k-point): 12 s on 16 vCPUs (AMD EPYC).", "HSE06 single point, 3 runs (cell with vacuum): from 25 s (36 atoms, 9 k-points) to 57 s (72 atoms, 4 k-points) on 16 vCPUs (AMD EPYC), summing to 2.1 min.", "Together these used 6.7 vCPU-hours.", "These runs were for 3 cuts of its faces together."]}}